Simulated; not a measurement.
{"formula": "K2NaAlAs2", "space_group": "Ibam", "property": "relaxed structure and formation energy", "method": {"name": "r²SCAN+rVV10", "program": "dft", "known_error": "On compounds with a large volume per atom in our tests, it missed measured formation enthalpies by 0.06 eV per atom and volumes by 1.7% on average. Its competing phases and elements may have used one too. Put on one zero, their energies agreed within 0.13 meV per atom in nine of ten, but about one magnetic run in fifty ended in another state."}, "notes": ["A learned potential took the relaxation's first steps, and DFT finished it. No distortion of lower symmetry was looked for, except any that an order of spins or orbitals brings, so the crystal may be unstable against one.", "The hull is built from a list of measured and predicted phases of these elements, in the same method. Most of those were relaxed by a learned potential and then loosely by DFT, which in a few left the potential's cell as it was.", "The formation energy is relative to bcc K, bcc Na, fcc Al and grey As.", "Our list of phases has no other structure of this formula, so none was compared.", "The gap in r²SCAN+rVV10 is typically 20 to 30% too narrow, by our tests."], "values": {"formation_energy_eV_per_atom": -0.728, "energy_above_hull_meV_per_atom": 0, "cohesive_energy_eV_per_atom": 2.87, "band_gap_eV": 1.68, "gap_is_direct": false, "least_direct_gap_eV": 1.93, "density_g_per_cm3": 2.89, "volume_Å3_per_atom": 26.61, "magnetic_order": "none", "dimensions_of_bonding": 3, "is_polar": false, "nearest_neighbours_Å": {"Al–As": 2.53, "Na–As": 2.92, "K–As": 3.34}, "neighbours": {"K": "5 As at 3.34 to 3.76 Å, 2 Na at 3.44 Å and 2 Al at 3.53 Å [1 more As at 4.03 Å]", "Na": "4 As at 2.92 Å [NaAs₄ tetrahedron, angles 94 to 122°]", "Al": "4 As at 2.53 Å [AlAs₄ tetrahedron, angles 101 to 115°]", "As": "2 Al at 2.53 Å (79° apart), 2 Na at 2.92 Å and 5 K at 3.34 to 3.76 Å"}, "shortest_distances_of_other_pairs_Å": {"Na–Na": 3.22, "Al–Al": 3.22, "Na–Al": 3.34, "K–K": 3.91}, "lowest_mixture_of_other_formulas": [{"formula": "K3Al2As3", "space_group": "P2_1/m", "share_of_atoms": 0.444, "formation_energy_eV_per_atom": -0.722, "structure_is_from": "the Materials Project"}, {"formula": "K3AlAs2", "space_group": "Ibam", "share_of_atoms": 0.333, "formation_energy_eV_per_atom": -0.669, "structure_is_by_analogy": true}, {"formula": "Na3As", "space_group": "P6_3cm", "share_of_atoms": 0.222, "formation_energy_eV_per_atom": -0.544, "structure_is_from": "the Materials Project"}], "energy_above_that_mixture_meV_per_atom": -64}, "measured": ["Measured: density 2.85 g/cm³ (orthorhombic, X-ray density)."], "structure": {"cell": {"a": 6.689, "b": 14.841, "c": 6.433}, "sites": [["K", "8j", 0.2356, 0.1752, 0], ["Na", "4a", 0, 0, 0.25], ["Al", "4b", 0.5, 0, 0.25], ["As", "8j", 0.2022, 0.4051, 0]], "relaxed_in": "r²SCAN+rVV10", "before_relaxation": {"source": "a calculated one from the Materials Project", "space_group": "Ibam", "cell": {"a": 6.755, "b": 14.938, "c": 6.462}, "sites": [["K", "8j", 0.2409, 0.175, 0], ["Na", "4a", 0, 0, 0.25], ["Al", "4b", 0.5, 0, 0.25], ["As", "8j", 0.2014, 0.4062, 0]]}}, "notes_on_the_results": {"notes": ["Through its 4 As, Na shares edges with 2 Na and 2 Al, and corners with 4 Al. Through its 4 As, Al shares edges with 2 Na and 2 Al, and corners with 4 Na. That count leaves out K.", "The K₃AlAs₂ in the mixture lies 3 meV per atom below a measured form, which is in space group P-1 (COD 8104374).", "The relaxed crystal is itself among the listed phases, one from the Materials Project, and the Materials Project or the COD lists a sample in its space group.", "No moments survive from a start with parallel spins.", "The band gap is indirect, from a point near k = (0.5, 0, 0) to Γ. The least direct gap lies at Γ. Here k is in the reciprocal axes of the conventional cell."]}, "run_times": {"relaxation_and_ground_state": ["r²SCAN+rVV10 single point, 2 runs (12 atoms): 10 s (128 k-points) and 12 s (32 k-points, spin-polarised) on 4 vCPUs.", "r²SCAN+rVV10 relaxation (12 atoms, 32 k-points, 5 steps): 10 s on 4 vCPUs (Intel Xeon 6975P-C).", "r²SCAN+rVV10 single point with band energies, 2 runs (12 atoms, 32 k-points): 12 s (bands at 11 k-points) and 17 s (bands at 60 k-points) on 4 vCPUs (Intel Xeon).", "Together these used 4.1 vCPU-minutes."]}}